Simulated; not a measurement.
{"formula": "Ba2ZnO3", "space_group": "C2/c", "property": "band gap", "method": {"name": "HSE06, without phonons or spin–orbit coupling, but for the values that name the coupling", "program": "dft"}, "notes": ["HSE06's band edges were sought on its k-mesh, at points where the ground state's bands lie at or near their edges, and where its own levels pointed to a narrower gap. So a place that symmetry doesn't fix is usually taken from those bands, and is only rough.", "Coordinates of k are in the reciprocal axes of the conventional cell."], "structure": {"cell": {"a": 5.85, "b": 11.374, "c": 12.583, "beta": 93.3}, "sites": [["Ba", "8f", 0.2336, 0.2051, 0.3474], ["Ba", "8f", 0.2409, 0.1037, 0.925], ["Zn", "8f", 0.2294, 0.4983, 0.8362], ["O", "4e", 0, 0.0031, 0.25], ["O", "4e", 0, 0.4063, 0.25], ["O", "8f", 0.1817, 0.3297, 0.8669], ["O", "8f", 0.2271, 0.0985, 0.5352]], "relaxed_in": "r²SCAN", "starting_structure": "a measured one from the Crystallography Open Database"}, "values": {"band_gap_eV": 4.41, "gap_type": "indirect, but nearly direct", "valence_top_at": "near k = (0, 0.38, 0)", "conduction_bottom_at": "Γ", "least_direct_gap_eV": 4.43, "least_direct_gap_at": "Γ", "band_gap_with_spin_orbit_eV": 4.41}, "ground_state": {"method": "r²SCAN", "program": "dft", "energy_above_hull_meV_per_atom": 0, "band_gap_eV": 3.44, "magnetic_order": "none"}, "notes_on_the_results": {"notes": ["At their nearest, the two edges' k-points lie 0.21 Å⁻¹ apart.", "Spin–orbit coupling doesn't change the gap in r²SCAN on this structure, and so is taken not to change HSE06's."], "on_the_method": {"known_error": "In our tests on crystals other than halides to which it gave 4 to 6 eV, HSE06 missed 14 measured band gaps by 0.4 eV on average, nearly always too narrow, and 28 edges of absorption by as much, either way."}}, "run_times": {"this_property": ["HSE06 single point with band energies (24 atoms, 20 k-points, bands at 1 k-point): 92 s on 16 vCPUs (AMD EPYC).", "r²SCAN+SOC single point with band energies (24 atoms, 24 k-points, with a search for the band edges): 13 min on 16 vCPUs (AMD EPYC).", "Together these used 3.9 vCPU-hours.", "Of these, the runs added for a study of the band edges with spin–orbit coupling used 3.5 vCPU-hours."]}}